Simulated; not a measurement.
{"formula": "MgMnZrS4", "space_group": "Imma", "property": "altermagnetism and spin splitting", "method": {"name": "r²SCAN", "program": "dft", "known_error": "Its classing of a given order agreed with a second analysis for all 137 antiferromagnets in our tests, so it is as sure as the calculated order and structure."}, "notes": ["The remaining notes are on the crystal's structure and ground state.", "r²SCAN can choose the wrong magnetic order, or give one to a crystal that really has none."], "caution": "The crystal's structure or ground state is in some doubt; see the notes after the results.", "values": {"is_altermagnet": false, "largest_spin_moment_within_a_sphere_μB": 4.32, "best_other_order_less_best_altermagnet_meV_per_magnetic_atom": -9.7}, "structure": {"cell": {"a": 7.448, "b": 7.539, "c": 10.75}, "sites": [["Mg", "4e", 0, 0.25, 0.6403], ["Mn", "4c", 0.25, 0.25, 0.25], ["Zr", "4a", 0, 0, 0], ["S", "8h", 0, 0.0202, 0.2374], ["S", "8i", 0.2377, 0.25, 0.0019]], "relaxed_in": "r²SCAN", "starting_structure": "a calculated one from the Alexandria database"}, "ground_state": {"method": "r²SCAN", "program": "dft", "energy_above_hull_meV_per_atom": 45, "magnetic_order": "antiferromagnetic"}, "notes_on_the_results": {"notes": ["In the calculated order, spins are opposed in all of the Mn–Mn pairs at 3.72 Å. The real crystal's pattern can be another.", "It isn't an altermagnet, since a translation takes one spin's atoms to the other's, which makes the two spins' bands the same at every k-point. Of the orders that were searched, the best altermagnet lies 9.7 meV per Mn higher. That compares the best order of each sort on the structure and k-points of the search's rougher runs, and so leaves out what each gains by relaxing.", "The remaining notes are on the crystal's structure and ground state.", "Calculated moments can open a gap as narrow as this crystal's in one that is really a metal, as r²SCAN's do in TaSe₂, though a real gap may also be wider."]}}